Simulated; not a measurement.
{"formula": "Ca2ZrTiN4", "space_group": "P2/m", "property": "elastic stiffness", "method": {"name": "r²SCAN, from the stresses under strains of about 1% with the atoms relaxed, at 0 K", "program": "dft", "known_error": "In our tests of r²SCAN on semiconductors and insulators without moments, the bulk modulus was typically 6% from the measured one (167 crystals), and the shear modulus 4%, mostly too high (57). The strained cells have tetrahedra with Blöchl's correction."}, "notes": ["The constants are the independent ones, in Voigt's notation, with x along a and y in the plane of a and b.", "The first three moduli are a polycrystal's, as Hill's means of Reuss's and Voigt's bounds, and they give the sound speeds and the Debye temperature. The hydrostatic bulk modulus is a single crystal's, in the limit of zero pressure. The minimum conductivity is Cahill's estimate of what vibrations alone would carry in the same solid fully disordered, at high temperature, and isn't the crystal's.", "An elastically stable crystal can still have unstable vibrations."], "caution": "The crystal's structure or ground state is in some doubt; see the notes after the results.", "values": {"bulk_modulus_GPa": 182, "shear_modulus_GPa": 137, "young_modulus_GPa": 329, "poisson_ratio": 0.2, "elastically_stable": true, "elastic_constants_GPa": {"C11": 382, "C12": 95.2, "C13": 76.7, "C22": 377, "C23": 78.2, "C33": 381, "C44": 125, "C55": 126, "C66": 141, "C15": -6.2, "C25": 5.3, "C35": -0.6, "C46": 2.5}, "density_g_per_cm3": 4.6, "hydrostatic_bulk_modulus_GPa": 182, "bulk_modulus_bounds_GPa": [182, 182], "shear_modulus_bounds_GPa": [137, 138], "universal_anisotropy_index": 0.04, "bulk_over_shear_modulus": 1.33, "young_moduli_along_x_y_z_GPa": [348, 343, 355], "linear_compressibilities_along_x_y_z_per_TPa": [1.79, 1.81, 1.89], "longitudinal_sound_speed_km_per_s": 8.91, "transverse_sound_speed_km_per_s": 5.47, "mean_sound_speed_km_per_s": 6.03, "debye_temperature_K": 776, "minimum_lattice_thermal_conductivity_W_per_m_K": 2.1}, "structure": {"cell": {"a": 5.572, "b": 3.227, "c": 5.831, "beta": 108.55}, "sites": [["Ca", "1a", 0, 0, 0], ["Ca", "1e", 0.5, 0.5, 0], ["Zr", "1f", 0, 0.5, 0.5], ["Ti", "1g", 0.5, 0, 0.5], ["N", "2m", 0.2465, 0, 0.7118], ["N", "2n", 0.2719, 0.5, 0.2912]], "relaxed_in": "r²SCAN", "starting_structure": "a calculated one from the Alexandria database"}, "ground_state": {"method": "r²SCAN", "program": "dft", "energy_above_hull_meV_per_atom": 45, "magnetic_order": "none"}, "notes_on_the_results": {"notes": ["The remaining notes are on the crystal's structure and ground state.", "In r²SCAN, a gap as narrow as this crystal's is often half the real one, or less."]}, "run_times": {"this_property": ["r²SCAN relaxation in a fixed cell for the elastic constants, 8 runs (8 atoms, 3,024 k-points, 3 steps): 20 to 42 s each on 16 vCPUs (AMD EPYC), summing to 4.2 min."]}}